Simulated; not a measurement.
{"step": "Mo(C6H6)2* → Mo(C6H6)* + C6H6*", "abbreviations": {"C6H6": "benzene, C6H6"}, "face": "β-Mo₂N(001)", "about": "Part of a network of reactions for the thermal atomic layer deposition of Mo2N on itself. The slab was cut from the crystal at rev-vdW-DF2's lattice (a = 4.244, c = 7.987 Å), and is 10.3 Å thick, with its lowest 67% of atoms held and Mo and N outermost. In rev-vdW-DF2 it had the lowest surface energy of 12 endings with the film's own formula, of 8 low-index faces that aren't polar, each in its smallest cell. In rev-vdW-DF2's tests of this slab with Cl, CO and an adatom, a finer k-mesh than the energies' moved an energy of adsorption by up to 0.03 eV (1.3%), a wider cell (where the site was the same) by 0.01 eV (0.4%), and more held layers by 0.01 eV (0.6%), where the percentages are of those energies' mean size. In rev-vdW-DF2 3.5% of the bulk crystal's phonon modes are imaginary, down to 125i cm⁻¹, so it may distort, though this slab didn't. By that functional's static energies this ending would take up more N wherever the film is stable, so a lone fragment here binds to a face that would probably be partly covered. Vibrations are taken on a rigid slab, so by the reduced mass the stretch of a bond to one of its N, other than H's, can be a quarter or more too low. The film is taken to be this form of the crystal, though it may grow in another, or be amorphous.", "method": "Plane-wave PAW DFT in our DFT code. rev-vdW-DF2 made the structures and vibrations, from starts that learned potentials proposed, and r²SCAN+rVV10, optB88-vdW and RPBE are single points on those structures. optB88-vdW is close kin to rev-vdW-DF2, so their agreement shows little, and RPBE has no dispersion, so it binds large fragments too weakly. A star marks what is adsorbed. Each fragment is alone in its cell on a clean face, where a film that grows is crowded and rough. Energies are electronic, with no zero-point energy unless they say so. The slab is Mo108N54, with its lowest 108 atoms held, in a cell of 1.62 nm² by 30 Å, with a dipole correction. Its k-mesh is 2×2 shifted for structures and 2×2 shifted for energies, which are extrapolated from a Gaussian smearing of 0.2 eV. Each energy had a search for lower electronic states. rev-vdW-DF2's also tested for a magnet, and the other methods have spin only where it found one. Wavenumbers are with the slab held still, so by the reduced mass the stretch of a bond to one of its atoms is too low, by up to about half where that atom is much the lighter. Reactants and products are each at their lowest found, and apart, from runs that aren't among those timed here. For a metal complex that any cycle doses, a whole silane, H2, O2, O3 and N2O, that is only among the forms in which it lands from the gas. Free molecules and solids were relaxed in rev-vdW-DF2 too, in cells and meshes of their own, and each method has one cutoff for them and the slab. Atoms count as bonded within 1.22 times the sum of their covalent radii plus 0.1 Å, and hollows of different stacking aren't told apart.", "search": "The learned potential PET-MAD began 32 scans, and refined the lowest, which it also tried at 24 other places. Another learned potential climbed from 32 copies of the lowest tops. DFT tried 2 of the lowest paths, and a lower one may exist. Moves between sites and conformers are taken to be faster than the step. One calculator jumped between all these structures, which is the likely cause of any warning on its trajectory's energy.", "known_errors": ["Against 15 barriers of small molecules on Ru, Rh, Ir and NiAl, derived from measurements (three are those of functionals that match molecular beams, one of them RPBE), the mean absolute error was 0.41 eV (46% of the mean size) in rev-vdW-DF2, 0.50 (55%) in r²SCAN+rVV10, 0.35 (39%) in optB88-vdW and 0.16 (18%) in RPBE. On average rev-vdW-DF2 put the 7 from the gas 0.56 eV (77%) too low, the 5 splittings on the surface 0.29 eV (31%) too low and the 3 recombinations 0.28 eV (22%) too high. In rev-vdW-DF2, 29 differences between them of over 0.2 eV (0.87 on average) were 58% off, and 86% had the right sign. So rev-vdW-DF2 missed our pass mark (0.2 eV and 25%, with differences under 50% off and 85% right in sign). RPBE met it. Trends between faces are barely tested. No measured case had a halogen, a precursor or a large ligand, or was on Mo or a silicide.", "In all 26 whole reactions that were checked against tabulated enthalpies (of metal halides, carbonyls and RuO₄), all four methods put the way from the gaseous precursor to the film too far uphill, by a mean 1.6 to 1.9 eV a molecule (47% to 57% of the mean size). Their spread doesn't show this error, and how it's shared among the steps is unknown.", "A random 162 steps were searched again on PET-MAD alone, about three times as hard and from another seed. In rev-vdW-DF2 its top was over 0.1 eV lower (about 14% of a typical barrier) in 24, and that much higher in 11. Only 10 of the lower ones were converged saddles that lead to the products, and those were at most 0.5 eV lower.", "As a test of the program alone, VASP made r²SCAN+rVV10 single points on the same structures for 1099 steps of smaller fragments without spin. Its barriers differed from our DFT code's by a mean 0.004 eV (0.6% of their mean size), and by at most 0.03."], "outcome": "On the lowest proposed path DFT couldn't converge this step's saddle, so the barrier is only an estimate, which may be too high or too low. The top is no stationary point: DFT relaxed it with its reacting coordinates held where PET-MAD's path was highest, and with springs on any other bond within the adsorbate that was about to part. Its distances from the slab were held too, as a first relaxation slid away from that point or was otherwise unsound. ", "reaction_energy_eV": {"rev-vdW-DF2": -2.69, "r²SCAN+rVV10": -2.89, "optB88-vdW": -2.78, "RPBE": -2.18, "range": "0.71 eV, 27% of their mean size (0.20 eV without RPBE)", "signs": "agree"}, "in_rev-vdW-DF2": {"apart": {"Mo(C6H6)2*": "C to 1 Mo (×2); C to 2 Mo (×2); H to 1 Mo (×2)", "Mo(C6H6)*": "Mo to 4 Mo", "C6H6*": "C to 1 Mo (×6)"}, "at_the_top": {"bonds_to_the_slab_Å": {"C18–Mo(s)": [2.39], "C20–Mo(s)": [2.27, 2.32], "H21–Mo(s)": [2.02], "C22–Mo(s)": [2.31, 2.31], "H23–Mo(s)": [2.06], "C24–Mo(s)": [2.33]}, "own_bonds_Å": {"Mo1–C2": 2.19, "Mo1–C4": 2.23, "C2–C4": 1.43, "Mo1–C6": 2.22, "C4–C6": 1.43, "Mo1–C8": 2.21, "C6–C8": 1.43, "Mo1–C10": 2.2, "C8–C10": 1.43, "Mo1–C12": 2.16, "C2–C12": 1.43, "C10–C12": 1.44, "C14–C16": 1.38, "Mo1–C18": 2.11, "C16–C18": 1.44, "Mo1–C20": 2.44, "C18–C20": 1.51, "Mo1–H21": 1.97, "C20–H21": 1.24, "C20–C22": 1.48, "C22–H23": 1.16, "C14–C24": 1.43, "C22–C24": 1.46}, "bader_charge_e": -0.78, "bader_charges_e": {"Mo1": 1.07, "C2": -0.14, "C4": -0.14, "C6": -0.15, "C8": -0.14, "C10": -0.14, "C12": -0.14, "C14": -0.01, "C16": -0.06, "C18": -0.4, "C20": -0.36, "C22": -0.27, "C24": -0.16}, "work_function_eV": {"clean": 4.16, "with_it": 3.7}, "d_band_centre_of_the_bonded_atoms_when_clean_eV": -0.31, "largest_move_of_a_slab_atom_Å": 0.17, "wavenumbers_cm-1": "38i 21 40 52 82 87 124 125 202 273 293 350 382 393 411 428 434 461 490 529 555 570 595 611 618 630 701 771 779 788 791 802 831 832 853 863 879 917 924 954 958 974 981 990 1047 1093 1105 1108 1114 1127 1149 1241 1262 1292 1327 1359 1390 1395 1397 1412 1444 1450 1474 1682 2362 2675 3035 3044 3075 3076 3084 3090 3096 3098 3105"}}, "notes": ["Mo(C6H6)2* is taken as it lands from the gas, with no full bond from its Mo to the slab. A form with one may be much lower, and may be the one in which it lands on another face.", "Whatever has over nine atoms other than H is in a wider cell than the rest. Each energy is taken against its own cell's clean slab.", "In RPBE the reactant lies above the free molecule at this structure, so that method's rates here mean little."], "run_times": ["a search for a fragment's poses with the learned potential PET-MAD (187 atoms): 1,757 s on 16 vCPUs (Intel Xeon).", "a search for a step's saddles with the learned potential PET-MAD (187 atoms): 5,259 s on 16 vCPUs (Intel Xeon).", "rev-vdW-DF2 search for a saddle and its ends in our DFT code, with the learned potential PET-MAD choosing the steps, 2 runs (187 atoms): 32,519 to 37,953 s each on 16 vCPUs (Intel Xeon).", "rev-vdW-DF2 relaxation of a slab in our DFT code (162 atoms): 446 s on 16 vCPUs (Intel Xeon).", "rev-vdW-DF2 single point on a slab in our DFT code, with a search for lower electronic states, 3 runs (162 to 187 atoms): 199 to 848 s each on 16 vCPUs (AMD EPYC, Intel Xeon).", "r²SCAN+rVV10 single point on a slab in our DFT code, with a search for lower electronic states, 2 runs (162 to 187 atoms): 279 to 519 s each on 16 vCPUs (AMD EPYC, Intel Xeon).", "optB88-vdW single point on a slab in our DFT code, with a search for lower electronic states, 2 runs (162 to 187 atoms): 121 to 150 s each on 16 vCPUs (AMD EPYC, Intel Xeon).", "RPBE single point on a slab in our DFT code, with a search for lower electronic states, 2 runs (162 to 187 atoms): 101 to 356 s each on 16 vCPUs (Intel Xeon).", "searches for saddles and their ends with a learned potential, and not DFT (187 atoms): 42 s on one shared H100.", "rev-vdW-DF2 relaxation of a held top in our DFT code, with the learned potential PET-MAD choosing the steps, 2 runs (187 atoms): 995 to 1,325 s each on 16 vCPUs (Intel Xeon).", "rev-vdW-DF2 force constants of an adsorbate by finite differences in our DFT code, 5 runs (187 atoms): 2,281 to 6,893 s each on 16 vCPUs (Intel Xeon)."]}